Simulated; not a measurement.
{"formula": "Yb2Pd6In13", "space_group": "C2/m", "property": "electric field gradients and quadrupole couplings", "method": {"name": "r²SCAN", "program": "our DFT code", "known_error": "In our tests on 74 crystals, 83 quadrupole couplings of various elements lay typically 10% from the measured ones, and within 25% four times in five, though small ones can be far off."}, "notes": ["The gradients are for atoms at rest. Vzz is the tensor's principal value of largest size. A coupling is the size of eQVzz/h, for the isotope's tabulated quadrupole moment Q (Stone, IAEA, INDC(NDS)-0833, 2021). A site's number counts its element's sites in the structure's order.", "Spin–orbit coupling is left out, which can move the gradients at and beside Yb and In. In our tests it moved some heavy elements' by next to nothing, and Bi's in Bi₂Se₃ by over half.", "The remaining notes are on the crystal's structure and ground state.", "r²SCAN binds trivalent Yb too weakly, by about 0.6 eV for each Yb atom beyond its usual error, and divalent YbCl₂ by 0.4, in our tests against measurement. It also puts Yb's filled 4f levels too high, which narrows the gap of a compound of divalent Yb or closes it."], "caution": "Some of these results are doubtful; see the notes after them.", "values": {"sites": {"Yb": {"Vzz_1e21_V_per_m2": null}, "Pd1": {"Vzz_1e21_V_per_m2": 1.42, "asymmetry": 0.71, "isotope": "105Pd", "quadrupole_coupling_size_MHz": 22.6, "highest_NQR_line_MHz": 6.27}, "Pd2": {"Vzz_1e21_V_per_m2": -1.81, "asymmetry": 0.72, "isotope": "105Pd", "quadrupole_coupling_size_MHz": 28.9, "highest_NQR_line_MHz": 8.02}, "Pd3": {"Vzz_1e21_V_per_m2": 1.6, "asymmetry": 0.23, "isotope": "105Pd", "quadrupole_coupling_size_MHz": 25.5, "highest_NQR_line_MHz": 7.57}, "In1": {"Vzz_1e21_V_per_m2": -11.7, "asymmetry": 0.69, "Vzz_axis": "towards a neighbouring Pd", "isotope": "115In", "quadrupole_coupling_size_MHz": 219, "highest_NQR_line_MHz": 35.0}, "In2": {"Vzz_1e21_V_per_m2": 11.2, "asymmetry": 0.9, "Vzz_axis": "at 85° to its shortest bond (to Pd)", "isotope": "115In", "quadrupole_coupling_size_MHz": 209, "highest_NQR_line_MHz": 32.4}, "In3": {"Vzz_1e21_V_per_m2": -4.84, "asymmetry": 0.99, "isotope": "115In", "quadrupole_coupling_size_MHz": 90.3, "highest_NQR_line_MHz": 13.8}, "In4": {"Vzz_1e21_V_per_m2": 8.61, "asymmetry": 0.92, "Vzz_axis": "towards a neighbouring Pd", "isotope": "115In", "quadrupole_coupling_size_MHz": 161, "highest_NQR_line_MHz": 24.9}, "In5": {"Vzz_1e21_V_per_m2": -6.92, "asymmetry": 0.9, "Vzz_axis": "at 25° to its shortest bond (to Pd)", "isotope": "115In", "quadrupole_coupling_size_MHz": 129, "highest_NQR_line_MHz": 20.0}, "In6": {"Vzz_1e21_V_per_m2": 4.28, "asymmetry": 0.76, "Vzz_axis": "along a", "isotope": "115In", "quadrupole_coupling_size_MHz": 79.9, "highest_NQR_line_MHz": 12.7}, "In7": {"Vzz_1e21_V_per_m2": 6.45, "asymmetry": 0.35, "Vzz_axis": "at 79° to its shortest bond (to Pd)", "isotope": "115In", "quadrupole_coupling_size_MHz": 120, "highest_NQR_line_MHz": 19.9}}}, "structure": {"cell": {"a": 16.915, "b": 4.387, "c": 13.451, "beta": 118.73}, "sites": [["Yb", "4i", 0.1773, 0, 0.2715], ["Pd", "4i", 0.1156, 0, 0.9176], ["Pd", "4i", 0.181, 0, 0.7361], ["Pd", "4i", 0.3869, 0, 0.5953], ["In", "2a", 0, 0, 0], ["In", "4i", 0.0012, 0, 0.6722], ["In", "4i", 0.2021, 0, 0.54], ["In", "4i", 0.2987, 0, 0.1235], ["In", "4i", 0.3473, 0, 0.9238], ["In", "4i", 0.4069, 0, 0.4016], ["In", "4i", 0.4882, 0, 0.8274]], "relaxed_in": "r²SCAN", "starting_structure": "a measured one from the Crystallography Open Database"}, "ground_state": {"method": "r²SCAN", "program": "our DFT code", "energy_above_hull_meV_per_atom": 10, "magnetic_order": "none"}, "notes_on_the_results": {"notes": ["In 10²¹ V/m², Vzz comes out as +10.6 (asymmetry 0.42) at Yb. That isn't given as a value, since the f shell may be partly filled, and this calculation can't be relied on for which of its orbitals are filled.", "By Löwdin's projections, In1's p orbital along the axis of Vzz holds 0.74 electrons, and the two across it 0.64 each on average; In2's p orbital along the axis of Vzz holds 0.58 electrons, and the two across it 0.71 each on average; In4's p orbital along the axis of Vzz holds 0.59 electrons, and the two across it 0.70 each on average. These counts move charge from anions to cations, so they compare only between sites with like neighbours, and to about 0.03 electron. In our tests an imbalance of under 0.2 electron followed the gradient poorly.", "The gradient at Pd1, Pd2 and Pd3 is what is left of large parts that cancel. In our repeats of gradients over 0.3 × 10²¹ V/m² that passed our other checks, our DFT code's and VASP's sizes differed by over a quarter at 3 of 36 sites of Pd and 12 of 55 of Pt.", "At Pd1, Pd2 and Pd3, a coarser mesh of k-points may change the gradient by up to a quarter, or by 0.04 × 10²¹ V/m² where it is small.", "Where the asymmetry is near 1, Vzz's sign and axis say little.", "The remaining notes are on the crystal's structure and ground state.", "Spin–orbit coupling takes the ground state's density of states at the Fermi level from 0.34 to 0.58 per eV per atom. So large a change may come from a sharp peak, and is then unreliable."]}, "run_times": {"this_property": ["Our DFT code, r²SCAN single point with electric field gradients, 2 runs (21 atoms): 55 s (225 k-points) and 1.7 min (432 k-points) on 16 vCPUs (AMD EPYC).", "Our DFT code, r²SCAN single point (21 atoms, 225 k-points): 45 s on 16 vCPUs (AMD EPYC).", "Together these used 53 vCPU-minutes."]}}